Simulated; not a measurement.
{"formula": "Na2PbMnCl6", "space_group": "R3", "property": "effective masses", "method": {"name": "r²SCAN+U+rVV10 without spin–orbit coupling or phonons, as the bare bands' conductivity masses, averaged over each edge's carriers at 300 K", "program": "The DFT code and BoltzTraP2 26.3.1"}, "notes": ["A carrier's mass is the harmonic mean over directions.", "The distance to the next band is the least at one k-point, among the states within 0.1 eV of the edge.", "The masses are averaged over magnetic domains.", "Spin–orbit coupling on its heavy atoms can change the masses markedly.", "The moments are held in their order, which a real crystal may have lost at 300 K. Another order, even of nearly the same energy, can halve or double a heavy mass.", "These masses can depend strongly on the U, and with the same U two codes differed by a quarter in one of our tests. Real carriers in such a crystal may hop as small polarons, which are left out.", "The remaining notes are on the crystal's structure and ground state.", "In our tests on five chlorides and bromides, the gap in r²SCAN with a U was up to 1.5 eV too narrow.", "With spin–orbit coupling a gap in r²SCAN+U+rVV10 is usually too narrow, so it needn't be nearer the real one than the gap without.", "r²SCAN+U+rVV10 can choose the wrong magnetic order, or give one to a crystal that really has none."], "caution": "Some of these results are doubtful; see the notes after them.", "values": {"electron_mass_mₑ": 2.9, "electron_masses_by_direction_mₑ": {"in the ab plane": 2.5, "along c": 4.4}, "electron_density_of_states_mass_mₑ": 3.1, "effective_density_of_conduction_states_at_300_K_per_cm3": 1.4e+20, "distance_to_the_next_conduction_band_of_its_spin_eV": 0.09, "hole_mass_mₑ": 3.3, "hole_masses_by_direction_mₑ": {"in the ab plane": 3.5, "along c": 2.8}, "hole_density_of_states_mass_mₑ": 2.9, "effective_density_of_valence_states_at_300_K_per_cm3": 1.3e+20, "distance_to_the_next_valence_band_of_its_spin_eV": 0.12}, "structure": {"cell": {"a": 6.873, "c": 18.531}, "sites": [["Na", "3a", 0, 0, 0], ["Na", "3a", 0, 0, 0.4915], ["Pb", "3a", 0, 0, 0.1972], ["Mn", "3a", 0, 0, 0.6908], ["Cl", "9b", 0.0069, 0.362, 0.4266], ["Cl", "9b", 0.0388, 0.6575, 0.268]], "relaxed_in": "r²SCAN+U+rVV10 (U = 1.7 eV on Mn)", "starting_structure": "a calculated one from the Alexandria database"}, "ground_state": {"method": "r²SCAN+U+rVV10", "program": "dft", "energy_above_hull_meV_per_atom": 39, "magnetic_order": "antiferromagnetic"}, "notes_on_the_results": {"notes": ["The magnetic cell is twice as large as the crystal's primitive cell. That folds the bands, so the next band can be the same one, brought from another wavevector."], "on_the_method": {"known_error": "We have no test on magnets or on bands as narrow as its holes', whose masses depend strongly on the functional and the U, and whose real carriers often hop as small polarons."}}, "run_times": {"this_property": ["r²SCAN+U+rVV10 single point with band energies, 5 runs (20 atoms, 100 k-points, spin-polarised): from 31 s (bands at 56 k-points) to 4.1 min (bands at 320 k-points) on 16 vCPUs, summing to 14 min.", "BoltzTraP2, band interpolation and Boltzmann transport (20 atoms, 16 bands, 578 irreducible k-points): 7 s on 4 vCPUs (AMD EPYC).", "Together these used 3.6 vCPU-hours."]}}